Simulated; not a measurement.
{"formula": "CeCr2VO6", "space_group": "R3", "property": "effective masses", "method": {"name": "r²SCAN+U without spin–orbit coupling or phonons, as the bare bands' conductivity masses, averaged over each edge's carriers at 300 K", "program": "The DFT code and BoltzTraP2 26.3.1"}, "notes": ["A carrier's mass is the harmonic mean over directions.", "The distance to the next band is the least at one k-point, among the states within 0.1 eV of the edge.", "A density-of-states mass is that of one band with both spins which would hold as many carriers.", "The moments are held in their order, which a real crystal may have lost at 300 K. Another order, even of nearly the same energy, can halve or double a heavy mass.", "Values are capped at 50 mₑ. A heavier mass is only rough, and the interpolation's noise can make it far too light.", "These masses can depend strongly on the U, and with the same U two codes differed by a quarter in one of our tests. Real carriers in such a crystal may hop as small polarons, which are left out.", "Coordinates of k are in the reciprocal axes of the conventional cell.", "The remaining notes are on the crystal's structure and ground state.", "In our tests on oxides, the gap in r²SCAN with a U missed measured ones by 0.5 eV on average, and was about as often too wide as too narrow.", "r²SCAN+U can choose the wrong magnetic order, or give one to a crystal that really has none."], "caution": "Some of these results are doubtful; see the notes after them.", "values": {"electron_mass_mₑ": 13, "electron_masses_by_direction_mₑ": {"in the ab plane": 15, "along c": 11}, "electron_density_of_states_mass_mₑ": 15, "effective_density_of_conduction_states_at_300_K_per_cm3": 1.4e+21, "conduction_bottom_at": "zone-boundary point k = (0.5, 0, 0.5)", "distance_to_the_next_conduction_band_of_its_spin_eV": 0.78, "distance_to_the_conduction_bottom_of_the_other_spin_eV": 0.8, "hole_mass_mₑ": "over 50", "hole_masses_by_direction_mₑ": {"in the ab plane": "over 50", "along c": "over 50"}, "hole_density_of_states_mass_mₑ": 32, "effective_density_of_valence_states_at_300_K_per_cm3": 4.5e+21, "valence_top_at": "Γ", "distance_to_the_next_valence_band_of_its_spin_eV": 1.16, "distance_to_the_valence_top_of_the_other_spin_eV": 1.86}, "structure": {"cell": {"a": 5.303, "c": 13.557}, "sites": [["Ce", "3a", 0, 0, 0], ["Cr", "3a", 0, 0, 0.2336], ["Cr", "3a", 0, 0, 0.7438], ["V", "3a", 0, 0, 0.5374], ["O", "9b", 0.0332, 0.3337, 0.8184], ["O", "9b", 0.1018, 0.7464, 0.3095]], "relaxed_in": "r²SCAN+U (U = 1 eV on Ce, 1 eV on Cr and 1 eV on V)", "starting_structure": "a calculated one from the Alexandria database"}, "ground_state": {"method": "r²SCAN+U", "program": "dft", "energy_above_hull_meV_per_atom": 93, "magnetic_order": "ferrimagnetic"}, "notes_on_the_results": {"notes": ["Holes, whose edge lies at Γ: 120 mₑ in the ab plane and 180 along c, with a harmonic mean of 140. Their density-of-states mass, that of one band with both spins which would hold as many carriers as all their valleys do, is 31.6 mₑ. At the edge's own wavevector, the next band of its spin lies 1.23 eV lower. Among the states within 0.1 eV of the edge, that vertical distance falls to about 1.16 eV. The other spin's edge lies about 1.86 eV lower.", "The gap of these bands, 0.42 eV, is well under HSE06's, 2.29, but HSE06 can overstate the gaps of such compounds, so either may be the nearer.", "The real crystal may be a metal, without these band edges.", "The conduction band may be cerium's 4f, which r²SCAN misplaces.", "The remaining notes are on the crystal's structure and ground state.", "The crystal's relaxation began in space group P1 with 10 atoms in the primitive cell, and ended within 0.03 Å of the higher symmetry of space group R3."], "on_the_method": {"known_error": "We have no test on magnets or on bands as narrow as its electrons' and holes', whose masses depend strongly on the functional and the U, and whose real carriers often hop as small polarons."}}, "run_times": {"this_property": ["r²SCAN+U single point with band energies, 4 runs (10 atoms, 392 k-points, spin-polarised): from 48 s (bands at 208 k-points) to 70 s (bands at 320 k-points) on 16 vCPUs (Intel Xeon), summing to 4.0 min.", "BoltzTraP2, band interpolation and Boltzmann transport (10 atoms, 2 bands, 246 irreducible k-points): 4 s on 4 vCPUs (AMD EPYC).", "Together these used 65 vCPU-minutes."]}}